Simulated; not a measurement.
{"formula": "PdGa4Al", "space_group": "I4/mcm", "property": "Bader charges", "method": {"name": "r²SCAN, with Bader's analysis of the density", "program": "our DFT code", "known_error": "In our tests on over 100 crystals, our DFT code's and VASP's mean charges of an element differed by 0.01 e in the median, and by about 0.3 e at most, in perchlorates, where our DFT code's match a calculation with all the electrons."}, "notes": ["A Bader charge is not an oxidation state: in a salt it's usually smaller, and in an alloy it also counts how the atoms share the space.", "Our own script averages the atoms' charges, and gives any maximum of the density on a bond between two like atoms of a non-metal or metalloid to those atoms.", "Electrons between the atoms, as in an electride, count as an atom's unless the density has a maximum there."], "values": {"mean_charges_e": {"Pd": -1.6, "Ga": 0.03, "Al": 1.47}, "mean_basin_volumes_Å3": {"Pd": 21.5, "Ga": 17.5, "Al": 9.7}}, "structure": {"cell": {"a": 6.39, "c": 9.911}, "sites": [["Pd", "4a", 0, 0, 0.25], ["Ga", "16l", 0.1456, 0.6456, 0.1387], ["Al", "4c", 0, 0, 0]], "relaxed_in": "r²SCAN", "starting_structure": "a calculated one from the Alexandria database"}, "ground_state": {"method": "r²SCAN", "program": "our DFT code", "energy_above_hull_meV_per_atom": 48, "magnetic_order": "none"}, "run_times": {"this_property": ["Our DFT code, r²SCAN single point with Bader charges (12 atoms, 432 k-points): 41 s on 4 vCPUs (AMD EPYC)."]}}